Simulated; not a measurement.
{"formula": "MgS", "space_group": "F-43m", "property": "surface energy and band edges", "of": {"face": "(2 1 0)", "terminations": ["half a plane of Mg, with S at 0.63 Å beneath it as cut", "half a plane of Mg, with S at 0.63 Å beneath it as cut"]}, "method": {"name": "r²SCAN on a slab, with HSE06 for the band edges that are marked so", "program": "dft", "known_error": "In our tests on ten faces, ionisation energies were on average 0.4 eV off in HSE06 and 0.8 in r²SCAN, and up to 1.1 and 1.7 too low (MgO), and seven faces' affinities 0.3 and 0.4 eV off on average, and up to 0.9 and 1.2; the surface energy is untested."}, "notes": ["The band edges are the crystal's own, and leave out the face's states in the gap, which either side may hold.", "The cut leaves half of one plane on each side, and a face that ends in a whole plane can have very different values.", "The cut breaks 11.2 Mg–S (2.45 Å) bonds per nm², for the two new faces together.", "The slab's two sides end in the same planes, but their atoms may lie differently, so its energy and stress are their means, and any pair of numbers has one for each.", "The slab is bare and stoichiometric. A learned potential (PET-OMat) chose its cut and starting positions, from which r²SCAN relaxed it, with its middle held. A reconstruction may have been missed.", "The remaining notes are on the crystal's structure and ground state.", "The gap in r²SCAN is typically 20 to 30% too narrow, by our tests."], "caution": "Some of these results are doubtful; see the notes after them.", "values": {"mean_surface_energy_J_per_m2": 0.93, "ionisation_energy_eV": [6.71, 6.56], "electron_affinity_eV": [2.57, 2.42], "ionisation_energy_hse06_eV": [7.11, 6.96], "electron_affinity_hse06_eV": [2.58, 2.43], "filled_surface_states_above_valence_top_eV": 0.73, "empty_surface_states_below_conduction_bottom_eV": 0.18, "mean_tensile_surface_stress_averaged_over_directions_N_per_m": 0.4, "outer_atoms_move_out_from_slab_middle_A": [{"Mg": -0.54}, {"Mg": -0.47}]}, "structure": {"cell": {"a": 5.663}, "sites": [["Mg", "4a", 0, 0, 0], ["S", "4c", 0.25, 0.25, 0.25]], "relaxed_in": "r²SCAN", "starting_structure": "a calculated one from the Open Quantum Materials Database", "slab": {"atoms": 64, "thickness_A": 20.3, "surface_cell": {"a": 6.94, "b": 10.59, "gamma": 102.6}}}, "ground_state": {"method": "r²SCAN", "program": "dft", "energy_above_hull_meV_per_atom": 31, "magnetic_order": "none"}, "notes_on_the_results": {"notes": ["Relaxing forms new Mg–S bonds of 2.43 Å in place of severed ones.", "It moves Mg atoms by up to 1.8 Å, so the values are of a face that has rearranged, and may no longer end as it was cut.", "Another cut of this face gives 0.91 J/m², as the mean of its two sides.", "The remaining notes are on the crystal's structure and ground state.", "The crystal lies 31 meV per atom above another structure of this formula, a measured one (COD 9008672) in space group Fm-3m."]}, "run_times": {"this_property": ["The learned potential PET-OMat, screening and relaxations of candidate slabs, 4 runs (at most 128 atoms): from 20 s (1 face) to 65 s (7 faces) on 16 vCPUs (AMD EPYC), summing to 3.1 min.", "r²SCAN relaxation in a fixed cell (16 atoms, 12 k-points, cell with vacuum, 3 steps): 16 s on 4 vCPUs (Intel Xeon 6975P-C).", "r²SCAN relaxation in a fixed cell, 7 runs (cell with vacuum): from 7 s (32 atoms, 9 k-points, 2 steps) to 45 s (64 atoms, 6 k-points, 6 steps) on 16 vCPUs (AMD EPYC), summing to 2.8 min.", "r²SCAN single point, 10 runs: from 3 s (2 atoms, 240 k-points) to 23 s (32 atoms, 16 k-points, cell with vacuum) on 4 vCPUs, summing to 2.0 min.", "r²SCAN single point, 14 runs: from 12 s (2 atoms, 4,900 k-points) to 2.5 min (64 atoms, 48 k-points, cell with vacuum) on 16 vCPUs, summing to 10 min.", "r²SCAN single point with band energies, 4 runs (cell with vacuum): from 14 s (32 atoms, 16 k-points, bands at 17 k-points) to 1.7 min (64 atoms, 6 k-points, bands at 17 k-points) on 16 vCPUs, summing to 3.6 min.", "r²SCAN single point with band energies (2 atoms, 5×5×5 k-mesh, bands at 1 k-point): 4 s on 4 vCPUs (AMD EPYC).", "HSE06 single point with band energies (2 atoms, 5×5×5 k-mesh, bands at 2 k-points): 4 s on 16 vCPUs (AMD EPYC).", "HSE06 single point, 4 runs (cell with vacuum): from 52 s (16 atoms, 9 k-points) to 7.0 min (48 atoms, 4 k-points) on 16 vCPUs, summing to 16 min.", "Together these used 9.7 vCPU-hours.", "These runs were for 5 cuts of its faces together."]}}